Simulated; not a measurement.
{"formula": "Zr2ICl5", "space_group": "Amm2", "property": "spin–orbit splittings at the band edges", "method": {"name": "r²SCAN with spin–orbit coupling", "program": "dft", "known_error": "In our tests on 11 semiconductors with no atom heavier than tellurium, r²SCAN's split-off energies were typically 5% under the measured ones (in Carrier and Wei, arXiv:cond-mat/0403409), while its gaps are usually too narrow, and its spin splittings have had only one test against measurement (Sakano et al., arXiv:1205.3005)."}, "notes": ["The bands, and so the gap, were made self-consistent with spin–orbit coupling, with no atom moved.", "Coordinates of k are in the reciprocal axes of the conventional cell."], "caution": "The crystal's structure or ground state is in some doubt; see the notes after the results.", "structure": {"cell": {"a": 6.118, "b": 11.075, "c": 6.897}, "sites": [["Zr", "4c", 0.2421, 0, 0], ["I", "2a", 0, 0, 0.355], ["Cl", "2b", 0.5, 0, 0.7039], ["Cl", "4d", 0, 0.1583, 0.8439], ["Cl", "4e", 0.5, 0.1624, 0.1331]], "relaxed_in": "r²SCAN+rVV10", "starting_structure": "a calculated one from the Open Quantum Materials Database"}, "values": {"r²SCAN_gap_without_the_coupling_eV": 0.37, "r²SCAN_gap_with_the_coupling_eV": 0.36, "valence_top_at": "near k = (0.5, 0.17, 0.38)", "conduction_bottom_at": "zone-boundary point k = (0, 0.5, 0.5)", "valence_spin_splitting_meV": 0, "conduction_spin_splitting_meV": 0, "conduction_spin_splitting_coefficient_α_eV_Å": "under 0.05"}, "ground_state": {"method": "r²SCAN+rVV10", "program": "dft", "energy_above_hull_meV_per_atom": 13, "magnetic_order": "none"}, "notes_on_the_results": {"notes": ["Without the coupling, neither edge is a threefold level that lies clear of the other bands, so no split-off energy is given.", "Spins at the valence edge: the band's two branches lie within 1 meV of each other. The edge is a valley away from the k-points at which time reversal makes them meet, so it has no linear coefficient. Of such points the band comes nearest to the edge at the zone-boundary point k = (0.5, 0.5, 0.5), 2.8 meV lower, near which its branches part by 2αk, with α of 0.13 eV Å along [1 0 0] and next to nothing across it.", "Spins at the conduction edge: the band's two branches lie within 1 meV of each other. Near the zone-boundary point k = (0, 0.5, 0.5) they have no splitting that is linear in k, or one with a coefficient under 0.05 eV Å. The fit gives about 0.039, which is too small to be resolved here.", "The remaining notes are on the crystal's structure and ground state.", "In r²SCAN+rVV10, a gap as narrow as this crystal's is often half the real one, or less."]}, "run_times": {"this_property": ["r²SCAN single point, 2 runs (8 atoms): 10 s (48 k-points) and 20 s (180 k-points) on 4 vCPUs (Intel Xeon).", "r²SCAN single point with band energies (8 atoms, 90 k-points, bands at 115 k-points): 13 s on 16 vCPUs (Intel Xeon).", "r²SCAN single point with band energies (8 atoms, 90 k-points, bands at 40 k-points): 20 s on 4 vCPUs (Intel Xeon).", "r²SCAN+SOC single point with band energies (8 atoms, 72 k-points, with a search for the band edges over many further k-points): 43 s on 16 vCPUs (Intel Xeon).", "Together these used 18 vCPU-minutes."]}}